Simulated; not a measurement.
{"formula": "LaMgPt2", "space_group": "R-3m", "property": "optical response and colour of a metal", "method": {"name": "r²SCAN", "program": "dft", "known_error": "In our tests on 21 metals, its reflectance near 633 nm missed the measured one by 4 percentage points in the median, but by 19 to 28 in copper, TiN and AuAl₂, and in an earlier test by 38 in VN."}, "notes": ["The spectrum is that of independent particles, without local fields or spin–orbit coupling. The free electrons' damping isn't calculated, but taken as 0.1 eV. The transitions between bands are smeared by 0.1 eV, and their lifetimes, which would smooth peaks and dips, are left out.", "A reflectance is a flat surface's at normal incidence, and the colour is that of its mirror reflection in daylight. They and ε are means over polarisations. The film is free-standing and has that mean ε, and the sunlight is AM1.5G. The sphere is far smaller than the wavelength, and a value for a range is a mean over photon energy. The dip is the lowest clear local minimum from 390 to 750 nm, and its place is only rough.", "r²SCAN misplaces the f levels of La, so the transitions from or to them are unreliable.", "The lowest plasmon is taken as the first energy at which ε₁ rises through zero with an ε₂ under 2, or under 5 if that zero is sharp. The strongest peak of energy loss can lie far higher. Over 8 eV ε₁ often grazes zero, so the plasmon can be many eV wide, and another zero could have counted. Its energy hasn't been tested against measurement."], "values": {"unscreened_plasma_energy_of_free_electrons_eV": 4.31, "least_unscreened_plasma_energy_over_polarisations_eV": 3.5, "polarisation_of_plasmon_and_onset": "across c", "lowest_plasmon_eV": 11.67, "interband_onset_eV": null, "reflectance_percent": {"450 nm": 54, "550 nm": 52, "633 nm": 54, "650 nm": 53}, "permittivity_at_633_nm": {"ε1": -0.53, "ε2": 20}, "dip_in_reflectance": {"wavelength_nm": 500, "reflectance_percent": 44}, "interband_ε2": {"0.5 eV": 27, "0.75 eV": 37, "1 eV": 39, "1.25 eV": 25, "1.5 eV": 20, "2 eV": 20, "3 eV": 14, "5 eV": 6.1}, "plasmonic_quality_−ε1/ε2_at_633_nm": 0.03, "colour_CIELAB": {"L*": 77, "a*": 7, "b*": -1, "C*": 7}, "sunlight_absorbed_by_an_opaque_piece_percent": 43, "daylight_through_a_10_nm_film_percent": 29, "width_of_hyperbolic_range_eV": 0.0, "absorption_of_a_small_sphere_in_water_um2_per_um3": {"400 to 700 nm": 15, "700 to 1350 nm": 5.7}, "mean_interband_ε2_from_800_to_2500_nm": 30}, "structure": {"cell": {"a": 4.479, "c": 14.898}, "sites": [["La", "3a", 0, 0, 0], ["Mg", "3b", 0, 0, 0.5], ["Pt", "6c", 0, 0, 0.2134]], "relaxed_in": "r²SCAN", "starting_structure": "a calculated one from the Alexandria database"}, "ground_state": {"method": "r²SCAN", "program": "dft", "energy_above_hull_meV_per_atom": 39, "magnetic_order": "none"}, "notes_on_the_results": {"notes": ["The free electrons' plasma energy is 4.31 eV (4.7 across c and 3.5 along c). The plasmon is given for light polarised across c, where the crystal conducts best. That polarisation's ε₁ first rises through zero at 2.43 eV, but with an ε₂ of 12 that is too damped to count as a plasmon. The lowest zero that is sharp, or has little loss, is the plasmon at 11.67 eV.", "Up to 8 eV, the mean ε₂ of the transitions between bands has local peaks of 39 at 0.9 eV and 19 at 2.7 eV. For light polarised across c, the ε₂ of the transitions between bands is already over 1 at 0.3 eV, the lowest energy that is looked at, so no onset is given. A clear window, in which it stays under 1 just above the plasmon, is looked for only where the plasmon lies under 5 eV.", "At 633 nm, by axis, ε is −2.4 + 22i across c and 3.2 + 17i along c. Depending on the polarisation, it reflects 57% across c and 49% along c, a contrast of 9 points by the unrounded values.", "Between 0.5 and 5 eV, a small sphere of it in water absorbs with its most prominent peak at 2.36 eV, where its cross-section for each volume is 18 μm² per μm³ and ε is −2.1 + 12i for the polarisation that absorbs most. By 5 eV that cross-section has risen further, to 77. The sphere's plasmon needs ε₁ near −3.5 and a small ε₂.", "From 0.61 eV to 2.42 eV, ε₁ is negative for one polarisation and positive for another, and that is the widest of several such stretches. But to count as hyperbolic it has to be larger in size than ε₂ in both, and no such range is 0.05 eV wide. Within that stretch it comes nearest at 2.28 eV, where ε is −4.2 + 13i across c and 4.3 + 13i along c."]}, "run_times": {"this_property": ["r²SCAN single point with independent-particle optics (4 atoms, 700 k-points, 175-point k-mesh for the optics, 77 bands, k·p interpolation between the k-points): 34 s on 4 vCPUs (AMD EPYC)."]}}